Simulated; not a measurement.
{"formula": "La4InBiO", "space_group": "Cmcm", "property": "a calculation that gave no result", "of": {"calculation": "magnetocrystalline anisotropy", "settings": {"functional": "r2SCAN", "self-consistent": false}}, "method": {"name": "magnetocrystalline anisotropy, for the crystal as relaxed in r²SCAN+rVV10", "program": "dft"}, "notes": ["The remaining notes are on the crystal's structure and ground state.", "r²SCAN+rVV10 can give a metal moments that are too large, or that the real one lacks, and can choose the wrong order."], "structure": {"cell": {"a": 6.798, "b": 18.253, "c": 6.735}, "sites": [["La", "4c", 0, 0.0631, 0.25], ["La", "4c", 0, 0.4213, 0.25], ["La", "8d", 0.25, 0.25, 0], ["In", "4c", 0, 0.8846, 0.25], ["Bi", "4c", 0, 0.6116, 0.25], ["O", "4c", 0, 0.2923, 0.25]], "relaxed_in": "r²SCAN+rVV10", "starting_structure": "a calculated one from the Alexandria database"}, "ground_state": {"method": "r²SCAN+rVV10", "program": "dft", "energy_above_hull_meV_per_atom": 81, "magnetic_order": "ferromagnetic"}, "notes_on_the_results": {"notes": ["The anisotropy is not settled, since the spins' response to spin–orbit coupling could not be solved."]}, "run_times": {"this_calculation": ["r²SCAN single point with force-theorem magnetic anisotropy, stopped by an error (14 atoms, 100 k-points, spin-polarised): 59 s on 16 vCPUs (AMD EPYC)."]}}